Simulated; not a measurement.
{"formula": "CaFeSbO5", "space_group": "C2/c", "property": "magnetic ordering temperature, exchange couplings and magnons", "method": {"name": "r²SCAN+U (U = 2.5 eV on Fe) fit to collinear orders' energies, with a classical Monte Carlo", "program": "The DFT code and UppASD 6.0.2", "known_error": "On oxides and fluorides with a U it was mostly too low, and came within a quarter of the measured ordering temperature for 7 of 9 in our first test but only 1 of 11 in a second, where it gave 0.1 to 2 times the measured one, and it was far too high for a ferromagnetic iodide."}, "notes": ["The couplings are from the energies of collinear orders, with the relaxed crystal held. 19 runs were made, in cells of up to 32 atoms. The k-meshes have 24 to 45 points.", "The magnons are from linear spin-wave theory without anisotropy.", "The Curie–Weiss temperature is much rougher than an ordering temperature, and can have the wrong sign where couplings compete.", "A coupling's neighbours are the number of such pairs that an atom of its first site has, on average.", "With the same couplings, quantum spins S would have mean-field and Curie–Weiss temperatures (S + 1)/S times as large as these classical ones.", "With a U the couplings and magnons may still be too strong. Classical spins order too low, which can hide that in the temperature.", "The values leave out spin–orbit coupling.", "The remaining notes are on the crystal's structure and ground state.", "In our tests on oxides, the gap in r²SCAN with a U missed measured ones by 0.5 eV on average, and was about as often too wide as too narrow.", "r²SCAN+U can choose the wrong magnetic order, or give one to a crystal that really has none."], "structure": {"cell": {"a": 6.744, "b": 9.213, "c": 7.348, "beta": 113.82}, "sites": [["Ca", "4e", 0, 0.3315, 0.25], ["Fe", "4e", 0, 0.6838, 0.25], ["Sb", "4a", 0, 0, 0], ["O", "4e", 0, 0.078, 0.25], ["O", "8f", 0.106, 0.1984, 0.6019], ["O", "8f", 0.1929, 0.4495, 0.9229]], "relaxed_in": "r²SCAN+U (U = 2.5 eV on Fe)", "starting_structure": "a calculated one from the Alexandria database"}, "values": {"neel_temperature_K": 52, "mean_field_temperature_K": 70, "curie_weiss_temperature_K": -74, "model_keeps_the_order": true, "magnon_bandwidth_meV": 7.7, "fastest_magnon_speed_km_per_s": 4.6, "slowest_magnon_speed_km_per_s": 2.3, "mean_spins_with_what_they_induce_μB": {"Fe": 5.0}, "chief_couplings": [{"pair": "Fe–Fe", "distance_Å": 4.04, "neighbours": 2, "spins": "opposed", "J_meV": -1.67}, {"pair": "Fe–Fe", "distance_Å": 5.0, "neighbours": 2, "spins": "parallel", "J_meV": 0.02}, {"pair": "Fe–Fe", "distance_Å": 5.71, "neighbours": 4, "spins": "opposed", "J_meV": -3.31}, {"pair": "Fe–Fe", "distance_Å": 6.03, "neighbours": 2, "spins": "opposed", "J_meV": -0.43}, {"pair": "Fe–Fe", "distance_Å": 6.74, "neighbours": 2, "spins": "parallel", "J_meV": -0.25}, {"pair": "Fe–Fe", "distance_Å": 6.89, "neighbours": 2, "spins": "parallel", "J_meV": 0.27}, {"pair": "Fe–Fe", "distance_Å": 7.35, "neighbours": 2, "spins": "parallel", "J_meV": -0.22}, {"pair": "Fe–Fe", "distance_Å": 7.71, "neighbours": 2, "spins": "parallel", "J_meV": -0.11}, {"pair": "Fe–Fe", "distance_Å": 8.16, "neighbours": 4, "spins": "opposed", "J_meV": -0.28}]}, "ground_state": {"method": "r²SCAN+U", "program": "dft", "energy_above_hull_meV_per_atom": 42, "magnetic_order": "antiferromagnetic"}, "notes_on_the_results": {"notes": ["They are fitted to E = −Σ J e·e over pairs of unit vectors, so a positive J favours parallel spins. There are 9 couplings, out to 8.2 Å, which take in those of longer bonds. The fit has no separate term for one bond within that reach. The fit misses the energies by 0.01 meV per spin, where those energies span 19 meV per spin.", "All of one atom's couplings add up to: Fe +18.0 meV. In such a sum each counts as positive where it favours this order. In the model, parallel spins lie 19 meV per spin above this order, with the structure held.", "In the model this order is stable against every small turn, so no spiral, canting or other order lies lower."]}, "run_times": {"this_property": ["r²SCAN+U single point, 17 runs (32 atoms, 24 k-points, spin-polarised): 9 to 52 s each on 16 vCPUs, summing to 5.0 min.", "r²SCAN+U single point, 2 runs (16 atoms, 45 k-points, spin-polarised): 15 to 20 s each on 4 vCPUs (AMD EPYC).", "UppASD, classical Heisenberg Monte Carlo temperature scan with the model's ground state and spin waves (4 spins and 44 couplings per cell, supercells of some thousands of spins): 14 s on 16 vCPUs (Intel Xeon).", "Together these used 87 vCPU-minutes."]}}